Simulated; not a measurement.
{"formula": "Na8Ga2O7", "space_group": "P2_1/c", "property": "point defect", "of": {"defect": "Tb on Na's site", "site": ["Na", "4e", 0.3946, 0.7402, 0.4679]}, "method": {"name": "r²SCAN supercell at one k-point, searched from several starting structures in PBEsol, corrected for its size, and set against HSE06's band edges, with the 4f electrons of Tb held in the core, as many as Tb³⁺ has", "program": "VASP 6.6.1, with our DFT code for the band edges and the permittivity, and pydefect 0.10.1 for the correction", "known_error": "This sort of defect wasn't checked systematically, but donors' levels deeper than 0.1 eV were 0.4 eV from measured ones on average, and anion vacancies' 0.6 eV; any level at which the 4f shell of Tb gains or loses an electron is missing, and so is any charge that needs one; formation energies were 0.5 eV off for Schottky and Frenkel pairs, nearly all in halides, and a like calculation of neutral oxygen vacancies was 0.8 eV off."}, "notes": ["The competing phases have Tb only as trivalent, so a real phase with another valence could raise the defect's least cost.", "The 4f electrons of Tb are held in the core, so any band edge, level or trapping that they would bring is left out.", "The remaining notes are on the crystal's structure and ground state.", "The gap in r²SCAN is typically 20 to 30% too narrow, by our tests."], "caution": "Some of these results are doubtful; see the notes after them.", "values": {"host_band_gap_eV": 3.98, "stable_charges": [2, 1], "further_charges_may_be_stable": true, "transition_levels": [{"charges": "+2/+1", "above_valence_band_eV": null, "below_conduction_band_eV": null}], "formation_energy_with_fermi_level_at_valence_band_top_eV": {"+2": -4.45, "+1": null}, "formation_energy_with_fermi_level_in_mid_gap_eV": -0.47, "growth_for_these_energies": {"favours_the_defect": "most", "chemical_potentials_from_elements_at_0_K_eV": {"Tb": -4.13, "Na": -0.31}, "in_equilibrium_with": ["solid Na₇Ga₁₃", "solid NaGaO₂ from the Materials Project", "solid NaTbO₂ from the Materials Project"]}}, "structure": {"cell": {"a": 8.611, "b": 10.914, "c": 9.969, "beta": 107.69}, "sites": [["Na", "4e", -0.0002, 0.2321, 0.1277], ["Na", "4e", 0.0687, 0.0281, 0.6434], ["Na", "4e", 0.1596, 0.5039, 0.4828], ["Na", "4e", 0.2132, 0.2502, 0.9294], ["Na", "4e", 0.2435, 0.5539, 0.7904], ["Na", "4e", 0.3824, 0.026, 0.5781], ["Na", "4e", 0.3946, 0.7402, 0.4679], ["Na", "4e", 0.4139, 0.0381, 0.8566], ["Ga", "4e", 0.1927, 0.7158, 0.154], ["Ga", "4e", 0.4068, 0.2026, 0.226], ["O", "4e", 0.0446, 0.6526, 0.6073], ["O", "4e", 0.1729, 0.616, 0.9976], ["O", "4e", 0.1784, 0.6184, 0.3013], ["O", "4e", 0.2503, 0.1757, 0.6834], ["O", "4e", 0.3979, 0.1115, 0.379], ["O", "4e", 0.394, 0.1106, 0.0675], ["O", "4e", 0.3971, 0.7021, 0.7175]], "relaxed_in": "r²SCAN", "starting_structure": "a measured one from the Crystallography Open Database"}, "ground_state": {"method": "r²SCAN", "program": "our DFT code", "energy_above_hull_meV_per_atom": 0, "magnetic_order": "none"}, "notes_on_the_results": {"notes": ["Charges from +2 to 0 were calculated, in a supercell of 68 atoms whose images lie 8.6 Å apart. There, at one mean-value k-point, away from Γ, VASP relaxed twelve defect structures with PBEsol, and then, with r²SCAN, the best at each charge that the defect held. A relaxation stops, often at its first step in the second functional, once it is predicted to gain under 4 meV more in the first or 8 meV in the second, and that gain is counted. One that runs out of steps may have up to 50 meV left. The size correction (after Kumagai and Oba) uses a static permittivity of 7.4 to 9.9 by axis. Of three sites it is on the one that is lowest at a charge of +2, by 0.25 and 0.33 eV in PBEsol. Its other charges were started only there, and on another site its levels may differ. Of the eight sites that Na has, only three were calculated.", "Aligned by the mean electrostatic potential, HSE06's valence-band top lies 0.76 eV below r²SCAN's, and its conduction-band bottom 0.22 eV above r²SCAN's, whose gap is 3.00 eV with the supercell's settings. Unless it is said below, a deep level stays put while those edges move, so its depth changes by that edge's shift.", "The level (+2/+1) isn't settled: at a charge of +1, no state was found that holds its electron, but with a calculated band mass of 0.39 free-electron masses that would be bound too tightly for a hydrogen-like model. It isn't known whether the defect can turn negative.", "At a charge of +2, it has 6 O at 2.28 to 2.38 Å and 1 Ga at 2.98 Å, where Na had 6 O at 2.41 to 2.58 Å, 1 Na at 2.91 Å and 1 Ga at 2.94 Å (of which 1 Na is now 3.23 Å away).", "These further numbers aren't settled. With a calculated band mass of 0.39 free-electron masses, a hydrogen-like model would bind the electron at a charge of +1 by roughly 0.3 eV, though it doesn't hold for so tight an orbit.", "Whether a charge more negative than +1 is stable isn't known, since that turns on an energy that this method can't give.", "These numbers aren't settled, and are only for information. With the Fermi level at the valence-band top, the formation energy came out at −0.72 eV or less at a charge of +1 and 3.19 eV or less at 0. A bound isn't a run's energy, but that of the next charge with a weakly bound carrier added.", "O₂ is taken as no richer than at 1000 K and 1 bar, and all else is at 0 K. With the Fermi level less than 2.22 eV above the valence-band top its energy is below zero, so it would form until it had pushed the Fermi level back.", "Only the nearest neighbours are listed, so longer bonds may be left out. HSE06 often makes so wide a gap too narrow, by a few tenths of an eV or, in the widest, by over 2 eV, so levels may lie further from one edge or both than is given, and one just inside the true gap may be missed. The edges' error also passes into the formation energies of charged states, and of those with a shallow or localised carrier."]}, "run_times": {"this_property": ["Our DFT code, r²SCAN single point (68 atoms, 12 k-points): 8 s on 16 vCPUs (AMD EPYC).", "Our DFT code, HSE06 single point with band energies (68 atoms, 12 k-points, bands at 1 k-point): 4.1 min on 32 vCPUs (AMD EPYC).", "Our DFT code, r²SCAN single point with band energies (68 atoms, 24 k-points, bands at 4 k-points): 17 s on 16 vCPUs (AMD EPYC).", "Our DFT code, r²SCAN DFPT Γ-point phonons, permittivity and Born charges with their ground state (68 atoms, 12 k-points, further k-points of its own for the field's response): 6.3 min on 16 vCPUs (AMD EPYC).", "pydefect, finite-size charge corrections, 8 runs: 1 to 2 s each on 4 vCPUs (AMD EPYC), summing to 13 s.", "Its runs, timed or not, include those on the perfect crystal, and any on an element, but not those behind its hull of competing phases."]}}